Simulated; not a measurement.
{"series": "Rh(C2H4)2(acac)* + H* → Rh(C2H4)2* + Hacac* (Hacac is acetylacetone (enol), C5H8O2) (acac is acetylacetonate, C5H7O2) on Rh(111)", "what_changes": "the layer that covers the face", "about": "These values are gathered from the members' own records, and the series may have further members that aren't given here. A pair of members is compared in the methods that have both. The methods disagree on it if two put it in opposite orders, each by more than any stated margin, and it's otherwise too close to tell if one is within that margin. Signs are counted likewise. A percentage is null where the mean size is within the margin. Agreement between methods doesn't show that they're right.", "quantities": [{"quantity": "the top above the reactants, in eV", "methods_and_checks": ["Plane-wave PAW DFT. rev-vdW-DF2 made the structures and vibrations, from starts that learned potentials proposed, and r²SCAN+rVV10, optB88-vdW and RPBE are single points on those structures. optB88-vdW is close kin to rev-vdW-DF2, so their agreement shows little. RPBE has no dispersion, so it binds large fragments too weakly, to the slab and to each other. A star marks what is adsorbed. Energies are electronic, with no zero-point energy unless they say so. PET-MAD ran with D3 dispersion. A covered cell keeps its whole layer, and no barrier to getting through that is counted. Against 15 barriers of small molecules on Ru, Rh, Ir and NiAl, derived from measurements (three are those of functionals that match molecular beams, one of them RPBE), the mean absolute error was 0.41 eV (46% of the mean size) in rev-vdW-DF2, 0.50 (55%) in r²SCAN+rVV10, 0.35 (39%) in optB88-vdW and 0.16 (18%) in RPBE. On average rev-vdW-DF2 put the 7 from the gas 0.56 eV (77%) too low, the 5 splittings on the surface 0.29 eV (31%) too low and the 3 recombinations 0.28 eV (22%) too high. In rev-vdW-DF2, 29 differences between them of over 0.2 eV (0.87 on average) were 58% off, and 86% had the right sign. So rev-vdW-DF2 missed our pass mark (0.2 eV and 25%, with differences under 50% off and 85% right in sign). RPBE met it. Trends between faces are barely tested. No measured case had a halogen, a precursor or a large ligand, or was on Mo or a silicide. That check is of clean faces. Among spectators only two values were checked, water's binding among O on Ru and CO's barrier to burning among O on Rh (with 0.44 of a layer, against the measured 0.5), and the mean absolute error was 0.18 eV (20% of the mean size) in rev-vdW-DF2, 0.33 (37%) in r²SCAN+rVV10, 0.18 (21%) in optB88-vdW and 0.27 (30%) in RPBE. These are too few for a pass."], "members": [{"member": "none", "note": "On the lowest proposed path DFT couldn't converge this step's saddle, so the barrier is only an estimate, which may be too high or too low.", "rev-vdW-DF2": 0.93, "r²SCAN+rVV10": 1.2, "optB88-vdW": 0.93, "RPBE": 0.68}, {"member": "H*, 16 in the cell, or 10.2 a nm²", "note": "On the lowest proposed path DFT couldn't converge this step's saddle, so the barrier is only an estimate, which may be too high or too low. Its own record lists doubts.", "r²SCAN+rVV10": 1.38, "optB88-vdW": 1.06, "RPBE": 0.82}]}]}